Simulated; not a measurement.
{"formula": "Ba2Pt2InSn3", "space_group": "Cm", "property": "Bader charges", "method": {"name": "r²SCAN, with Bader's analysis of the density", "program": "our DFT code", "known_error": "In our tests on over 100 crystals, our DFT code's and VASP's mean charges of an element differed by 0.01 e in the median, and by about 0.3 e at most, in perchlorates, where our DFT code's match a calculation with all the electrons."}, "notes": ["Sites are numbered by element in the order of the structure's list, and are given only where an element's atoms differ by 0.05 e or more.", "A Bader charge is not an oxidation state: in a salt it's usually smaller, and in an alloy it also counts how the atoms share the space.", "Our own script averages the atoms' charges, and gives any maximum of the density on a bond between two like atoms of a non-metal or metalloid to those atoms.", "Electrons between the atoms, as in an electride, count as an atom's unless the density has a maximum there.", "The values leave out spin–orbit coupling."], "values": {"mean_charges_e": {"Ba": 1.25, "Pt": -1.38, "In": 0.1, "Sn": 0.05}, "charges_of_unlike_sites_e": {"Sn1": 0.05, "Sn2": 0.08, "Sn3": 0.01}, "mean_basin_volumes_Å3": {"Ba": 28.3, "Pt": 27.1, "In": 26.3, "Sn": 27.5}}, "structure": {"cell": {"a": 12.71, "b": 4.45, "c": 7.767, "beta": 90.18}, "sites": [["Ba", "2a", 0, 0, 0], ["Ba", "2a", 0.1062, 0, 0.5039], ["Pt", "2a", 0.2708, 0, 1.0012], ["Pt", "2a", 0.8335, 0, 0.5089], ["In", "2a", 0.3896, 0, 0.3063], ["Sn", "2a", 0.3882, 0, 0.699], ["Sn", "2a", 0.7172, 0, 0.8083], ["Sn", "2a", 0.7207, 0, 0.2027]], "relaxed_in": "r²SCAN", "starting_structure": "a calculated one from the Open Quantum Materials Database"}, "ground_state": {"method": "r²SCAN", "program": "our DFT code", "energy_above_hull_meV_per_atom": 9, "magnetic_order": "none"}, "run_times": {"this_property": ["Our DFT code, r²SCAN single point with Bader charges (8 atoms, 384 k-points): 19 s on 16 vCPUs (AMD EPYC)."]}}